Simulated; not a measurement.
{"formula": "Gd2BiO2", "space_group": "I4/mmm", "property": "dilute substitutional solute", "of": {"solute": "Co"}, "method": {"name": "r²SCAN supercell, relaxed in a fixed cell and corrected for its strain", "program": "dft", "known_error": "In pure non-magnetic metals, plain r²SCAN missed 22 measured heats of solution by 0.13 eV on average and up to 0.5, 32 changes of volume by 0.6 Å³ and up to 3.8, with transition metals' the worst, and 18 bindings with a vacancy by 0.07 eV and up to 0.2, and all three heats at saturation were 0.3 to 0.7 eV too high; no compound was checked; no magnet was checked in this functional."}, "notes": ["One atom of Co took the place of one of Bi or O or Gd in an antiferromagnetic supercell of 60 atoms that repeats every 11.1 Å, and the atoms were relaxed in the fixed cell. Each of three unlike sites was calculated.", "The values leave out spin–orbit coupling.", "The remaining notes are on the crystal's structure and ground state.", "Without a U, r²SCAN can turn an insulating oxide or halide with moments into a metal.", "r²SCAN can choose the wrong magnetic order in a metal."], "structure": {"cell": {"a": 3.908, "c": 13.643}, "sites": [["Gd", "4e", 0, 0, 0.3335], ["Bi", "2a", 0, 0, 0], ["O", "4d", 0, 0.5, 0.25]], "relaxed_in": "r²SCAN", "starting_structure": "a calculated one from the Materials Project"}, "values": {"replaces": "Bi", "heat_of_solution_from_its_element_eV": 1.56, "chemical_potential_of_the_replaced_atom_for_that_heat_from_its_element_eV": -1.4, "heat_of_solution_at_saturation_eV": 1.56, "change_of_volume_Å3_per_solute_atom": 2.7, "solute_moment_μB": 1.9}, "ground_state": {"method": "r²SCAN", "program": "dft", "energy_above_hull_meV_per_atom": 0, "magnetic_order": "antiferromagnetic"}, "notes_on_the_results": {"notes": ["Its heat of solution on Bi is 1.56 eV, counted from ferromagnetic fcc Co (space group Fm-3m, lower in r²SCAN than its usual form). That is for the growth of the host that favours the solute most, with a chemical potential, counted from the element at 0 K, of −1.40 eV for Bi, in equilibrium with solid GdBi from the Materials Project and solid Gd₂O₃ from the Materials Project. The heat would be 2.63 eV on O and 3.16 eV on Gd, in the growth that favours each. So those differences needn't be site preferences. The Co prefers the site of Bi to that of O by 1.07 eV where the host is grown poorest in Bi or O, and the site of Bi to that of Gd by 0.21 eV where it is poorest in Gd. None of the compounds of Co that were calculated would form first in that growth, so the heat at saturation is the same. The higher the heat at saturation, the less dissolves. r²SCAN puts the magnetic metal Co too low in energy beside many of its compounds, so a heat that is counted from it may be some tenths of an eV too high, above all where the solute loses its moment.", "With the Co on Bi, relaxing moves the nearest atoms: 8 Gd by 0.06 Å outwards on average; 4 Bi by 0.08 to 0.57 Å inwards; 8 O by 0.01 Å outwards on average. The Co ends 1.11 Å off the site, and as nearest neighbours has 2 Bi at 2.73 to 2.77 Å and 2 Gd at 2.94 Å. By the cell's stress and the host's bulk modulus, each atom of Co would swell the crystal by 2.7 Å³, or 13% of a mean atom's volume. One Bi lies 7.4 Å away, about as far as the supercell reaches, yet its bond to one Bi, which is 7.4 Å from the defect, goes from 3.93 to 4.11 Å. So the distortion may be that of the defect and its copies together, and a lone one's may differ. The solute is set against the supercell relaxed without it, which lies 0.04 eV under the undistorted crystal. The Co has a moment of 1.90 μB. A real solute's may fluctuate or be screened, which this calculation can't show, and its size and heat depend on it. The cell has a net moment of 1.99 μB, along the solute's.", "On O the Co would change the volume by −4.7 Å³, ends 2.04 Å off the site, has a moment of 1.40 μB, and has 3 O at 2.02 to 2.27 Å. On Gd it would change the volume by −1.8 Å³, ends 0.61 Å off the site, has a moment of 2.49 μB, and has 4 O at 2.02 Å.", "No site between the atoms was calculated. Each cell was relaxed again after the Co had been pushed 0.3 Å off its place, so that no symmetry could hold it. That lowered the cell's energy by 0.18 eV for the lone Co on Bi and 1.46 eV for the lone Co on O, and the results above are for those forms. A lower form may still have been missed. Zero-point motion and the entropy of vibrations are left out."]}, "run_times": {"this_property": ["Choice of a supercell: 3 s on 16 vCPUs (AMD EPYC).", "r²SCAN single point (10 atoms, 864 k-points, spin-polarised): 2.2 min on 16 vCPUs (AMD EPYC).", "r²SCAN single point, 16 runs (spin-polarised): from 80 s (60 atoms, 16 k-points) to 13 min (60 atoms, 144 k-points) on 16 vCPUs (AMD EPYC), summing to 60 min.", "r²SCAN single point, 4 runs (60 atoms, 144 k-points, spin-polarised): 8.0 to 16 min each on 32 vCPUs, summing to 48 min.", "r²SCAN relaxation in a fixed cell, 11 runs (60 atoms, 16 k-points, spin-polarised): from 76 s (4 steps) to 15 min (11 steps) on 16 vCPUs (AMD EPYC), summing to 63 min.", "Together these used 59 vCPU-hours.", "Its runs, timed or not, include those on the perfect crystal, but not any shared ones behind its elements' energies and its competing phases."]}}